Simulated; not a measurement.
{"formula": "Sc3ZrSn2N2", "space_group": "P3m1", "property": "Bader charges", "method": {"name": "r²SCAN, with Bader's analysis of the density", "program": "our DFT code", "known_error": "In our tests on over 100 crystals, our DFT code's and VASP's mean charges of an element differed by 0.01 e in the median, and by about 0.3 e at most, in perchlorates, where our DFT code's match a calculation with all the electrons."}, "notes": ["Sites are numbered by element in the order of the structure's list, and are given only where an element's atoms differ by 0.05 e or more.", "A Bader charge is not an oxidation state: in a salt it's usually smaller, and in an alloy it also counts how the atoms share the space.", "Our own script averages the atoms' charges, and gives any maximum of the density on a bond between two like atoms of a non-metal or metalloid to those atoms.", "Electrons between the atoms, as in an electride, count as an atom's unless the density has a maximum there.", "The values leave out spin–orbit coupling."], "structure": {"cell": {"a": 3.29, "c": 14.508}, "sites": [["Sc", "1a", 0, 0, 0], ["Sc", "1a", 0, 0, 0.3354], ["Sc", "1b", "1/3", "2/3", 0.4985], ["Zr", "1b", "1/3", "2/3", 0.832], ["Sn", "1a", 0, 0, 0.6647], ["Sn", "1b", "1/3", "2/3", 0.1681], ["N", "1c", "2/3", "1/3", 0.416], ["N", "1c", "2/3", "1/3", 0.9226]], "relaxed_in": "r²SCAN", "starting_structure": "a calculated one from the Open Quantum Materials Database"}, "values": {"mean_charges_e": {"Sc": 1.59, "Zr": 1.45, "Sn": -1.09, "N": -2.02}, "charges_of_unlike_sites_e": {"N1": -2.04, "N2": -1.99}, "mean_basin_volumes_Å3": {"Sc": 10.7, "Zr": 14.9, "Sn": 29.9, "N": 14.5}}, "ground_state": {"method": "r²SCAN", "program": "our DFT code", "energy_above_hull_meV_per_atom": 52, "magnetic_order": "none"}, "run_times": {"this_property": ["Our DFT code, r²SCAN single point with Bader charges (8 atoms, 900 k-points): 21 s on 4 vCPUs (AMD EPYC)."]}}